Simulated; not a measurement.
{"material": "amorphous Ti₆₇Bi₃₃ oxide", "nominal_atomic_percent": {"Bi": 11.64, "O": 64.73, "Ti": 23.63}, "how_its_cells_were_made": "The learned potential PET-MAD-S 1.6 cooled 6 melts of about 102 atoms (starting temperature 3100 to 3700 K) at 68 to 82 K/ps, with its pressure corrected to DFT's, to 45% of their starting temperature, and then to 300 K in a few ps. VASP, in r²SCAN+rVV10 without spin, then relaxed each glass's atoms and volume at 0 K. Springs kept the hot anions from pairing. So fast a quench leaves more disorder than a real glass has, and the composition may really crystallise or unmix.", "cell": "Number 2 of 6. One cell's values scatter about the glass's.", "atoms_in_the_cell": {"Bi": 12, "O": 66, "Ti": 24}, "structure": {"method": "A learned potential's quench, last relaxed in r²SCAN+rVV10 by our DFT code.", "cubic_cell_side_angstrom": 10.931, "positions_angstrom": {"Bi": [[6.76, 1.08, 4.68], [3.89, 2.76, 2.69], [1.06, 4.93, 1.79], [2.06, 0.45, 0.71], [10.66, 2.16, 3.09], [4.27, 4.01, 6.27], [6.77, 3.59, 9.17], [4.15, 7.03, 8.07], [7.09, 0.51, 1.1], [9.4, 0.11, 8.88], [1.49, 9.41, 7.74], [0.84, 5.54, 8.44]], "O": [[0.61, 3.28, 7.63], [9.41, 0.95, 10.86], [7.7, 5.91, 9.06], [1.13, 9.08, 3.23], [8.56, 2.63, 1.84], [0.4, 0.09, 4.7], [4.18, 7.24, 1.5], [3.46, 4.58, 1.15], [10.32, 4.41, 9.87], [3.5, 9.04, 3.69], [10.18, 3.16, 5.21], [2.89, 2.11, 6.66], [2.15, 6.41, 3.29], [0.15, 9.54, 9.89], [3.3, 0.43, 8.5], [5.43, 10.47, 5.47], [0.14, 2.92, 0.97], [5.1, 8.15, 9.82], [4.63, 8.99, 7.23], [7.83, 10.03, 6.22], [10.04, 4.52, 3.01], [6.55, 6.81, 0.35], [10.91, 6.0, 5.11], [1.14, 7.72, 1.09], [6.38, 5.38, 6.41], [9.04, 2.4, 8.81], [10.77, 6.71, 10.06], [6.17, 4.4, 1.86], [3.52, 7.2, 5.84], [8.08, 4.06, 10.85], [4.87, 4.89, 4.35], [5.17, 10.66, 10.88], [1.75, 3.39, 3.05], [9.31, 1.17, 6.53], [5.89, 1.13, 2.77], [2.63, 4.96, 9.4], [7.17, 6.66, 2.92], [5.2, 4.8, 10.23], [0.51, 0.69, 8.28], [6.83, 7.71, 7.64], [6.53, 9.1, 1.52], [9.58, 7.1, 7.52], [2.64, 0.77, 2.88], [7.22, 9.63, 9.08], [1.11, 7.89, 6.05], [10.35, 9.49, 6.91], [1.97, 2.52, 9.89], [8.91, 4.47, 6.91], [9.46, 8.73, 1.71], [3.16, 9.47, 1.05], [8.96, 5.93, 1.26], [2.29, 4.91, 6.06], [9.7, 8.82, 4.53], [5.75, 0.52, 7.85], [4.5, 2.72, 8.99], [2.22, 7.54, 8.63], [8.98, 0.15, 3.67], [5.87, 7.68, 4.83], [4.98, 2.05, 5.49], [2.86, 10.42, 5.83], [7.72, 4.36, 4.04], [0.18, 0.15, 1.89], [8.46, 6.52, 5.32], [3.74, 2.04, 0.66], [8.65, 7.85, 10.51], [6.48, 1.8, 10.33]], "Ti": [[9.86, 2.88, 7.11], [7.99, 6.18, 7.11], [8.07, 4.38, 2.15], [1.94, 6.4, 5.15], [2.07, 10.44, 4.1], [10.6, 8.26, 0.07], [1.8, 1.91, 8.23], [2.49, 8.02, 2.25], [9.48, 4.79, 4.81], [7.77, 7.61, 1.59], [3.47, 3.64, 10.32], [7.04, 7.82, 9.53], [9.58, 2.77, 10.83], [4.5, 8.71, 5.21], [4.89, 8.82, 0.61], [10.25, 9.84, 2.95], [4.09, 0.66, 6.65], [5.15, 5.58, 0.97], [6.4, 5.86, 4.58], [9.61, 10.56, 5.58], [4.95, 0.92, 9.49], [10.18, 7.64, 5.86], [6.49, 9.64, 7.32], [9.1, 5.75, 10.35]]}}, "density": {"method": "The volume that VASP's r²SCAN+rVV10 gave after the learned potential's quench.", "known_error": "It was 4% from the measured density (root mean square) in 45 oxide glasses and dense films.", "g_per_cm3": 5.99}, "thermal_conductivity": {"method": "Calculated by the harmonic theory of Allen and Feldman, in r²SCAN+rVV10 without spin, by our plane-wave PAW DFT code. That relaxed the cell's atoms again at its volume, to 0.003 eV/Å, and found its force constants by perturbation theory, at 500 eV and Γ. They were interpolated to 4×4×4 wavevectors, with the long-ranged forces of the Born charges. A mode's diffusivity sums its couplings to the others by the heat flux, and we gave that sum's delta function a Gaussian's standard deviation of 1.1 meV, which is four spacings of the lower half of the modes. The modes have Bose–Einstein statistics, and the structure is frozen at every temperature. Anharmonicity, the long free paths of sound waves, any electrons' heat and a film's interfaces are left out.", "known_error": "It usually reads low, and it failed its check on films. For about 55 bulk oxide glasses at room temperature, it gave a median 0.8 of the measured value, and 0.65 to 1.1 for eight in ten. About a quarter of those were measured as diffusivities, which we multiplied by our own heat capacities. For 19 oxide and nitride films the median was 0.8 too, but that range was 0.5 to 1.6, and it predicted the changes between one laboratory's films no better than assuming none. In–Zn and In–Ga–Zn oxides read 0.45 to 0.75, and no oxide of Hf or Zr could be checked. Other temperatures are nearly unchecked, and the cold values can be much lower still, as Si₃N₄'s was at 100 K.", "at_300_k_w_per_m_k": 0.882, "along_x_y_and_z_at_300_k_w_per_m_k": [0.897, 0.884, 0.864], "by_temperature_w_per_m_k": {"100 K": 0.389, "150 K": 0.575, "200 K": 0.713, "250 K": 0.812, "300 K": 0.882, "400 K": 0.969, "500 K": 1.02, "600 K": 1.05}}, "dielectric_response": {"method": "Perturbation theory in r²SCAN+rVV10 by our DFT code, on a shifted 2×2×2 mesh, with the ions' part from the harmonic modes at Γ. One soft mode can dominate that part in a cell.", "known_error": "These weren't themselves checked against measurements. In 356 oxide cells both constants were a median 2% above those of a method in VASP, whose static constant erred by about 25% against measured oxides. That one was 1.6 to 1.8 times too high for five of nine films with much La or Zr, and only 0.4 to 0.6 of the four highest measured constants, those of Nb₂O₅, SrTa₂O₆, LaLuO₃ and a bismuth borate.", "electronic_dielectric_constant": 5.68, "static_dielectric_constant": 35.6, "mean_born_charges_e": {"Bi": 4.6, "O": -2.72, "Ti": 5.17}}, "run_times": ["r²SCAN+rVV10 relaxation, perturbation theory with a field and Allen–Feldman sums in our DFT code (102 atoms): 749 s on 16 vCPUs (AMD EPYC)."]}